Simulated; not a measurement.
{"formula": "Li2PdH5", "space_group": "Cmcm", "property": "Bader charges", "method": {"name": "r²SCAN, with Bader's analysis of the density", "program": "our DFT code", "known_error": "In our tests on over 100 crystals, our DFT code's and VASP's mean charges of an element differed by 0.01 e in the median, and by about 0.3 e at most, in perchlorates, where our DFT code's match a calculation with all the electrons."}, "notes": ["Sites are numbered by element in the order of the structure's list, and are given only where an element's atoms differ by 0.05 e or more.", "A Bader charge is not an oxidation state: in a salt it's usually smaller, and in an alloy it also counts how the atoms share the space.", "Our own script averages the atoms' charges, and gives any maximum of the density on a bond between two like atoms of a non-metal or metalloid to those atoms.", "Electrons between the atoms, as in an electride, count as an atom's unless the density has a maximum there."], "values": {"mean_charges_e": {"Li": 0.88, "Pd": 0.07, "H": -0.37}, "charges_of_unlike_sites_e": {"H1": -0.25, "H2": -0.38, "H3": -0.42}, "mean_basin_volumes_Å3": {"Li": 3.5, "Pd": 19.8, "H": 9.1}}, "structure": {"cell": {"a": 3.705, "b": 9.13, "c": 8.584}, "sites": [["Li", "8f", 0, 0.1518, 0.0815], ["Pd", "4c", 0, 0.819, 0.25], ["H", "4c", 0, 0.3183, 0.25], ["H", "8f", 0, 0.0538, 0.6181], ["H", "8f", 0, 0.3051, 0.6123]], "relaxed_in": "r²SCAN", "starting_structure": "a calculated one from the Alexandria database"}, "ground_state": {"method": "r²SCAN", "program": "our DFT code", "energy_above_hull_meV_per_atom": 51, "magnetic_order": "none"}, "run_times": {"this_property": ["Our DFT code, r²SCAN single point with Bader charges (16 atoms, 640 k-points): 7 s on 16 vCPUs (Intel Xeon)."]}}